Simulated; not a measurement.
{"formula": "Tm2CuB4O10", "space_group": "P2_1/c", "property": "electronic permittivity and Born charges", "method": {"name": "HSE06 perturbation theory, with the ions held, on the structure from r²SCAN, in its magnetic order", "program": "our DFT code", "known_error": "In our tests of HSE06 on 15 magnetic insulators, beside four in which it gave no value or didn't finish, the electronic permittivity was typically 6% from the measured one, and no crystal's mean error was much over 10%, except in two compounds of Eu, whose values were 20 and 51% too high, but no tested crystal had 4f in the core."}, "notes": ["The indices and the reflectance, at normal incidence, hold well below the gap and above the vibrations, and the polarisability is by Clausius and Mossotti's relation. A single permittivity is a mean over directions, and the single index and the reflectance follow from the mean electronic permittivity. The principal indices are listed lowest first, and the birefringence is their spread.", "Tensors have x along a and y in the plane of a and b, and a Born tensor is that of the atom at its site's listed position, with a row for each direction of the field. An element's sites are numbered in the structure's order.", "The structure's stability wasn't tested in HSE06.", "The remaining notes are on the crystal's structure and ground state.", "Tm is calculated as trivalent, with its 4f electrons held in the core, so their moment and levels are left out. Its PAW file is pslibrary's, regenerated with an added f projector that was set by agreement with VASP.", "Tm's empty 4f level may really lie below the conduction band, and narrow the gap.", "r²SCAN can choose the wrong magnetic order, or give one to a crystal that really has none."], "caution": "Some of these results are doubtful; see the notes after them.", "values": {"electronic_permittivity": 3.45, "refractive_index": 1.86, "principal_refractive_indices": [1.826, 1.866, 1.879], "birefringence": 0.053, "reflectance_below_the_gap": 0.09, "electronic_polarisability_Å3_per_formula_unit": 16.1, "electronic_permittivity_tensor": [[3.48, 0, 0], [0, 3.33, 0], [0, 0, 3.53]], "born_charges_e": [{"site": "Tm", "mean": 3.76, "tensor": [[3.54, 0.1, -0.04], [-0.1, 3.77, -0.13], [-0.02, -0.21, 3.95]]}, {"site": "Cu", "mean": 2.0, "tensor": [[2.29, -0.04, 0.09], [-0.13, 1.7, 0.15], [0.03, 0.12, 2.0]]}, {"site": "B1", "mean": 2.67, "tensor": [[2.66, 0.12, -0.01], [0.1, 2.7, 0.01], [0.16, -0.09, 2.64]]}, {"site": "B2", "mean": 2.41, "tensor": [[2.69, 0.25, 0.12], [-0.02, 2.22, 0.04], [-0.13, 0.06, 2.32]]}, {"site": "O1", "mean": -1.92, "tensor": [[-2.43, -0.03, 0.03], [-0.12, -1.67, -0.06], [0.13, -0.13, -1.66]]}, {"site": "O2", "mean": -2.09, "tensor": [[-2.08, -0.66, -0.29], [-0.77, -2.06, 0.09], [-0.35, 0.12, -2.12]]}, {"site": "O3", "mean": -1.93, "tensor": [[-1.76, 0.09, 0.03], [-0.1, -2.37, 0.24], [0.05, 0.19, -1.65]]}, {"site": "O4", "mean": -1.95, "tensor": [[-1.84, -0.21, -0.22], [-0.13, -1.67, -0.37], [-0.14, -0.33, -2.33]]}, {"site": "O5", "mean": -1.94, "tensor": [[-1.92, 0.05, 0.34], [0.07, -1.78, 0.3], [0.3, 0.33, -2.14]]}]}, "structure": {"cell": {"a": 4.524, "b": 7.174, "c": 9.255, "beta": 90.26}, "sites": [["Tm", "4e", 0.0021, 0.1031, 0.6652], ["Cu", "2a", 0, 0, 0], ["B", "4e", 0.463, 0.7306, 0.0799], ["B", "4e", 0.4695, 0.0977, 0.163], ["O", "4e", 0.214, 0.5899, 0.3338], ["O", "4e", 0.2306, 0.6089, 0.0406], ["O", "4e", 0.3215, 0.5894, 0.6384], ["O", "4e", 0.3373, 0.1641, 0.3014], ["O", "4e", 0.3539, 0.222, 0.048]], "relaxed_in": "r²SCAN", "starting_structure": "a measured one from the Crystallography Open Database"}, "ground_state": {"method": "r²SCAN", "program": "our DFT code", "energy_above_hull_meV_per_atom": 1, "magnetic_order_without_4f_moments": "ferromagnetic", "kind_of_order_is_decided_in_this_method": false}, "notes_on_the_results": {"notes": ["Where the gap without exact exchange is narrow or closed, as it is here, HSE06's electronic permittivity can be far off.", "The remaining notes are on the crystal's structure and ground state.", "The magnetic order is undecided, since the lowest states are too close to rank with confidence.", "The gap depends on the order: in r²SCAN and on the same k-points, another state, with opposed spins and no net moment, has a gap that is 0.06 eV wider.", "Without a U, the gap in r²SCAN of a compound with moments on an open d shell can be several times too narrow."]}, "run_times": {"this_property": ["Our DFT code, HSE06 single point (34 atoms, 36 k-points, spin-polarised): 11 min on 16 vCPUs (Intel Xeon).", "Our DFT code, HSE06 DFPT permittivity and Born charges with their ground state (34 atoms, 36 k-points, spin-polarised): 32 min on 32 vCPUs (Intel Xeon).", "Together these used 20 vCPU-hours."]}}